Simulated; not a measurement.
{"formula": "C14H8F16I2N2", "space_group": "P-1", "property": "electric field gradients and quadrupole couplings", "method": {"name": "r²SCAN+rVV10", "program": "dft", "known_error": "In our tests on 74 crystals, 83 quadrupole couplings of various elements lay typically 10% from the measured ones, and within 25% four times in five, though small ones can be far off."}, "notes": ["The gradients are for atoms at rest. Vzz is the tensor's principal value of largest size. A coupling is the size of eQVzz/h, for the isotope's tabulated quadrupole moment Q (Stone, IAEA, INDC(NDS)-0833, 2021). A site's number counts its element's sites in the structure's order.", "Spin–orbit coupling is left out, which can move the gradients at and beside I. In our tests it moved some heavy elements' by next to nothing, and Bi's in Bi₂Se₃ by over half.", "Our tests had no ²H, and no ¹⁴N in a molecule. Where water or a CH₃, NH₃ or NH₄ group turns, a measured coupling is an average, and can be far smaller.", "The remaining notes are on the crystal's structure and ground state.", "In a crystal of molecules, the gap in r²SCAN+rVV10 was typically 35 to 45% narrower than by G₀W₀ in our tests.", "With spin–orbit coupling a gap in r²SCAN+rVV10 is usually too narrow, so it needn't be nearer the real one than the gap without."], "caution": "Some of these results are doubtful; see the notes after them.", "structure": {"cell": {"a": 5.214, "b": 7.39, "c": 14.3, "alpha": 93.05, "beta": 96.12, "gamma": 111.04}, "sites": [["C", "2i", 0.0209, 0.4332, 0.4598], ["C", "2i", 0.0586, 0.2407, 0.0748], ["C", "2i", 0.0866, 0.9364, 0.9982], ["C", "2i", 0.1055, 0.6396, 0.9149], ["C", "2i", 0.2028, 0.8916, 0.6498], ["C", "2i", 0.2546, 0.7293, 0.5885], ["C", "2i", 0.4575, 0.0183, 0.7215], ["H", "2i", 0.1021, 0.1942, 0.144], ["H", "2i", 0.1181, 0.8862, 0.0676], ["H", "2i", 0.2576, 0.3321, 0.0546], ["H", "2i", 0.2908, 0.0216, 0.9798], ["N", "2i", 0.2404, 0.5467, 0.9074], ["I", "2i", 0.3825, 0.2569, 0.7934], ["F", "2i", 0.0104, 0.193, 0.3015], ["F", "2i", 0.1338, 0.0074, 0.5911], ["F", "2i", 0.1358, 0.5429, 0.3923], ["F", "2i", 0.1941, 0.3495, 0.497], ["F", "2i", 0.3214, 0.9158, 0.3247], ["F", "2i", 0.3945, 0.6438, 0.6435], ["F", "2i", 0.4104, 0.8152, 0.5229], ["F", "2i", 0.4908, 0.0935, 0.2131]], "relaxed_in": "r²SCAN+rVV10", "starting_structure": "a measured one from the Crystallography Open Database"}, "values": {"sites": {"C1": {"Vzz_1e21_V_per_m2": -3.74, "asymmetry": 0.88}, "C2": {"Vzz_1e21_V_per_m2": 2.07, "asymmetry": 0.42}, "C3": {"Vzz_1e21_V_per_m2": 1.21, "asymmetry": 0.71}, "C4": {"Vzz_1e21_V_per_m2": -4.12, "asymmetry": 0.01}, "C5": {"Vzz_1e21_V_per_m2": -3.76, "asymmetry": 0.93}, "C6": {"Vzz_1e21_V_per_m2": -3.63, "asymmetry": 0.91}, "C7": {"Vzz_1e21_V_per_m2": 3.01, "asymmetry": 0.96}, "H1": {"Vzz_1e21_V_per_m2": 2.71, "asymmetry": 0.04, "isotope": "2H", "quadrupole_coupling_size_MHz": 0.187, "highest_NQR_line_MHz": 0.142}, "H2": {"Vzz_1e21_V_per_m2": 2.71, "asymmetry": 0.04, "isotope": "2H", "quadrupole_coupling_size_MHz": 0.187, "highest_NQR_line_MHz": 0.142}, "H3": {"Vzz_1e21_V_per_m2": 2.61, "asymmetry": 0.05, "isotope": "2H", "quadrupole_coupling_size_MHz": 0.18, "highest_NQR_line_MHz": 0.138}, "H4": {"Vzz_1e21_V_per_m2": 2.71, "asymmetry": 0.04, "isotope": "2H", "quadrupole_coupling_size_MHz": 0.187, "highest_NQR_line_MHz": 0.142}, "N": {"Vzz_1e21_V_per_m2": -7.29, "asymmetry": 0.07, "isotope": "14N", "quadrupole_coupling_size_MHz": 3.6, "highest_NQR_line_MHz": 2.77}, "I": {"Vzz_1e21_V_per_m2": 126, "asymmetry": 0.03, "Vzz_axis": "towards a neighbouring C", "isotope": "127I", "quadrupole_coupling_size_MHz": 2089, "highest_NQR_line_MHz": 627}, "F1": {"Vzz_1e21_V_per_m2": 28.2, "asymmetry": 0.07}, "F2": {"Vzz_1e21_V_per_m2": 28.5, "asymmetry": 0.08}, "F3": {"Vzz_1e21_V_per_m2": 28.9, "asymmetry": 0.1}, "F4": {"Vzz_1e21_V_per_m2": 28.4, "asymmetry": 0.09}, "F5": {"Vzz_1e21_V_per_m2": 28.1, "asymmetry": 0.04}, "F6": {"Vzz_1e21_V_per_m2": 28.6, "asymmetry": 0.08}, "F7": {"Vzz_1e21_V_per_m2": 28.7, "asymmetry": 0.09}, "F8": {"Vzz_1e21_V_per_m2": 28.0, "asymmetry": 0.05}}}, "ground_state": {"method": "r²SCAN+rVV10", "program": "dft", "energy_above_hull_meV_per_atom": 295, "magnetic_order": "none"}, "notes_on_the_results": {"notes": ["By Löwdin's projections, I's p orbital along the axis of Vzz holds 1.02 electrons, and the two across it 1.94 each on average. These counts move charge from anions to cations, so they compare only between sites with like neighbours, and to about 0.03 electron. In our tests such counts followed large changes of a gradient, but not always those of about 10%.", "Where the asymmetry is near 1, Vzz's sign and axis say little."]}, "run_times": {"this_property": ["r²SCAN+rVV10 single point with electric field gradients (42 atoms, 84 k-points): 33 s on 16 vCPUs (Intel Xeon).", "r²SCAN+rVV10 single point (42 atoms, 84 k-points): 36 s on 16 vCPUs (Intel Xeon).", "Together these used 18 vCPU-minutes."]}}